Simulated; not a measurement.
{"material": "amorphous SiTiO₄ on Si", "family": "amorphous insulators on silicon, germanium and other cubic channels", "design": {"channel": "Si", "host": "Si", "guest": "Ti", "share": 0.5, "nitrogen": 0}, "what": "one cell of amorphous SiTiO₄", "formula": "Ti18O72Si18", "method": "Quenched from the melt with the learned potential PET-MAD, which also gave the vibrations, and relaxed with its cell in r²SCAN (our DFT code). The gap with vibrations is from one snapshot, so its difference from the gap at rest is noisy. A gap is at Γ. It passes over one filled level for every 20 anions, and up to as many empty ones that are spread over fewer than ten atoms. The optical permittivity is from r²SCAN in VASP.", "check_against_measurements": {"summary": "This method failed its check, against internal photoemission from one group on 12 channels and photoemission from seven groups on silicon. Between channels, a change in the insulator's conduction edge over the channel's valence edge was 0.68 eV off (root mean square), where 0.5 was allowed and predicting no change gives 0.70. A change of insulator was 0.69 eV off for electrons, against 0.64, and 0.87 for holes, against 0.92. Without silica, both were about twice as far off as predicting no change. Against internal photoemission, the conduction edges of insulators other than silica lay 0.5 eV too low on silicon, on average, and 0.5 eV too high on germanium. Barriers for holes were 0.7 eV too high on average, and Al₂O₃'s and HfO₂'s on silicon 0.9 to 2.3 eV too high. Nine of the alloy channels weren't compared, SiGe among them. The channel's gap, which the barrier for electrons subtracts, is unchecked, as are the density, the permittivity and the bonds.", "properties": {}}, "caveats": ["By our own rule, a cell is partly crystallised if its cations' strongest Bragg peak is over half a perfect crystal's. Glassy ones have 0.15 to 0.4 of it, and some lie between.", "The hybrid's gaps of these glasses can miss those of real films by about 2 eV either way. Silica's is 9.9 eV against a measured 8.9 (Afanas'ev and Stesmans, 2000)."], "quench_ps": 13.8, "partly_crystallised": false, "density_g_cm3": 2.595, "optical_permittivity_zz": 2.898, "gap_ev": {"r2scan": 3.753, "hse06": 5.182, "dielectric_dependent_pbe0": 6.914, "dielectric_dependent_pbe0_with_vibrations": 6.454}, "cations": {"Si": {"anions_around": 4.0, "median_bond_angstrom": 1.622}, "Ti": {"anions_around": 4.667, "median_bond_angstrom": 1.836}}, "largest_force_left_ev_angstrom": 0.051, "structure_from_learned_potential": {"lattice_angstrom": [[11.811, 0.0, 0.0], [0.0, 11.811, 0.0], [0.0, 0.0, 11.811]], "sites_fractional": [["O", 0.9474, 0.4137, 0.5122], ["Si", 0.9776, 0.7651, 0.1267], ["O", 0.1089, 0.6678, 0.6224], ["O", 0.0647, 0.3086, 0.8807], ["Ti", 0.363, 0.722, 0.0886], ["Si", 0.2137, 0.2262, 0.6729], ["O", 0.6956, 0.3754, 0.0905], ["O", 0.8582, 0.9461, 0.3788], ["Si", 0.0261, 0.1142, 0.0742], ["O", 0.519, 0.7457, 0.0539], ["O", 0.5335, 0.6574, 0.4115], ["O", 0.6394, 0.7965, 0.2594], ["Ti", 0.5922, 0.3921, 0.633], ["O", 0.8558, 0.83, 0.1395], ["O", 0.6657, 0.846, 0.5367], ["O", 0.0436, 0.815, 0.2382], ["Si", 0.6419, 0.6769, 0.3276], ["Si", 0.7545, 0.7377, 0.5344], ["O", 0.5236, 0.9781, 0.3695], ["O", 0.8343, 0.2136, 0.5685], ["O", 0.8397, 0.3252, 0.8675], ["O", 0.2508, 0.3379, 0.7488], ["O", 0.8299, 0.2995, 0.3619], ["O", 0.4813, 0.885, 0.8366], ["O", 0.4739, 0.4615, 0.0557], ["Si", 0.3294, 0.1651, 0.4422], ["Ti", 0.0302, 0.6121, 0.7429], ["O", 0.7301, 0.0833, 0.7102], ["O", 0.1559, 0.4751, 0.5166], ["O", 0.53, 0.0374, 0.6262], ["O", 0.4809, 0.4884, 0.5831], ["O", 0.1877, 0.8702, 0.8424], ["O", 0.5404, 0.9752, 0.0361], ["Ti", 0.1732, 0.7524, 0.9388], ["Ti", 0.5965, 0.0978, 0.3024], ["Ti", 0.5919, 0.4598, 0.1582], ["O", 0.2354, 0.8242, 0.3447], ["O", 0.0536, 0.8848, 0.4534], ["O", 0.6768, 0.3607, 0.5094], ["O", 0.8778, 0.7953, 0.5495], ["Ti", 0.2094, 0.0204, 0.8767], ["O", 0.9367, 0.1545, 0.7609], ["Si", 0.4836, 0.9987, 0.9145], ["O", 0.6506, 0.5817, 0.2287], ["O", 0.4595, 0.2, 0.4088], ["O", 0.5678, 0.2484, 0.6862], ["O", 0.5236, 0.3943, 0.2802], ["O", 0.3152, 0.5835, 0.1363], ["Ti", 0.8049, 0.4178, 0.9877], ["Si", 0.9392, 0.3784, 0.3786], ["O", 0.6132, 0.6813, 0.8411], ["Ti", 0.5431, 0.9289, 0.5208], ["Ti", 0.1654, 0.4179, 0.8501], ["Si", 0.3387, 0.4597, 0.0798], ["O", 0.0327, 0.7829, 0.0024], ["O", 0.3017, 0.1932, 0.5725], ["Ti", 0.447, 0.6329, 0.5421], ["Ti", 0.1579, 0.31, 0.2368], ["O", 0.5092, 0.1755, 0.1989], ["Si", 0.7537, 0.2569, 0.4667], ["O", 0.4442, 0.6999, 0.6838], ["O", 0.8898, 0.6432, 0.7696], ["Ti", 0.8399, 0.9573, 0.2265], ["Ti", 0.4268, 0.2806, 0.2714], ["O", 0.9349, 0.169, 0.9879], ["O", 0.234, 0.7997, 0.0727], ["O", 0.4142, 0.8464, 0.2105], ["Ti", 0.5556, 0.8603, 0.1438], ["Si", 0.9253, 0.9119, 0.4951], ["O", 0.0495, 0.4573, 0.7109], ["O", 0.3155, 0.3541, 0.1696], ["Si", 0.1031, 0.7967, 0.3594], ["O", 0.2715, 0.2492, 0.346], ["O", 0.1131, 0.0439, 0.9935], ["O", 0.6721, 0.4625, 0.7396], ["Ti", 0.7296, 0.6002, 0.7831], ["Si", 0.5961, 0.1184, 0.7174], ["O", 0.3429, 0.6959, 0.9272], ["Si", 0.9877, 0.5006, 0.1739], ["Si", 0.9437, 0.2381, 0.87], ["Si", 0.063, 0.3997, 0.5839], ["O", 0.301, 0.6337, 0.4985], ["O", 0.9268, 0.4853, 0.2962], ["O", 0.1275, 0.5999, 0.8658], ["O", 0.0515, 0.3063, 0.3471], ["Si", 0.1674, 0.6129, 0.5102], ["O", 0.1943, 0.1183, 0.7551], ["O", 0.0986, 0.6661, 0.403], ["Ti", 0.4714, 0.7334, 0.8301], ["O", 0.7524, 0.6793, 0.4097], ["O", 0.4189, 0.8421, 0.4966], ["O", 0.5514, 0.0947, 0.8442], ["O", 0.9511, 0.0457, 0.1667], ["Si", 0.8541, 0.1132, 0.6586], ["O", 0.9149, 0.0092, 0.5918], ["O", 0.3509, 0.0377, 0.9281], ["O", 0.6951, 0.0161, 0.2118], ["O", 0.9744, 0.6308, 0.143], ["O", 0.6836, 0.1513, 0.4145], ["O", 0.7705, 0.5492, 0.9331], ["O", 0.7166, 0.6538, 0.6317], ["Ti", 0.363, 0.8991, 0.3609], ["O", 0.1004, 0.27, 0.6051], ["O", 0.1157, 0.4506, 0.186], ["O", 0.1048, 0.2063, 0.1406], ["O", 0.9305, 0.4267, 0.0748], ["O", 0.2616, 0.4337, 0.9686], ["O", 0.3044, 0.0361, 0.406]]}, "structure_after_r2scan": {"lattice_angstrom": [[12.345, 0.298, -0.094], [0.298, 11.749, -0.277], [-0.094, -0.277, 11.129]], "sites_fractional": [["O", 0.9306, 0.375, 0.5149], ["Si", 0.9981, 0.7653, 0.1338], ["O", 0.0918, 0.6504, 0.6202], ["O", 0.0655, 0.3186, 0.8893], ["Ti", 0.3587, 0.7172, 0.0829], ["Si", 0.2085, 0.2115, 0.6728], ["O", 0.6981, 0.3723, 0.094], ["O", 0.8743, 0.9728, 0.3778], ["Si", 0.0552, 0.1216, 0.074], ["O", 0.4967, 0.761, 0.0338], ["O", 0.4929, 0.6643, 0.4148], ["O", 0.6163, 0.7641, 0.2523], ["Ti", 0.615, 0.3975, 0.636], ["O", 0.891, 0.8527, 0.1387], ["O", 0.6644, 0.8924, 0.4992], ["O", 0.0805, 0.8146, 0.2387], ["Si", 0.607, 0.6582, 0.342], ["Si", 0.7309, 0.7735, 0.5372], ["O", 0.5492, 0.9846, 0.2837], ["O", 0.8109, 0.1786, 0.5548], ["O", 0.8447, 0.3327, 0.8752], ["O", 0.2443, 0.3295, 0.7431], ["O", 0.8163, 0.2727, 0.3449], ["O", 0.5146, 0.8816, 0.8416], ["O", 0.472, 0.4398, 0.0718], ["Si", 0.3149, 0.1532, 0.4351], ["Ti", 0.0203, 0.5995, 0.7454], ["O", 0.7477, 0.0955, 0.752], ["O", 0.1246, 0.4527, 0.495], ["O", 0.574, 0.0894, 0.6126], ["O", 0.4939, 0.4849, 0.6046], ["O", 0.1964, 0.8602, 0.8267], ["O", 0.5492, 0.993, 0.0589], ["Ti", 0.1829, 0.7441, 0.9252], ["Ti", 0.6149, 0.0967, 0.2087], ["Ti", 0.5808, 0.4138, 0.1806], ["O", 0.2425, 0.8118, 0.4053], ["O", 0.0466, 0.8684, 0.4701], ["O", 0.6587, 0.3305, 0.4944], ["O", 0.8579, 0.7955, 0.5182], ["Ti", 0.2263, 0.0071, 0.8756], ["O", 0.945, 0.1731, 0.7497], ["Si", 0.4976, 0.0002, 0.9196], ["O", 0.6238, 0.546, 0.2533], ["O", 0.4421, 0.1683, 0.4054], ["O", 0.6074, 0.2796, 0.7369], ["O", 0.4865, 0.4067, 0.33], ["O", 0.3192, 0.5841, 0.1435], ["Ti", 0.7972, 0.433, 0.9952], ["Si", 0.9197, 0.3512, 0.3698], ["O", 0.5847, 0.6411, 0.8315], ["Ti", 0.5709, 0.0095, 0.4698], ["Ti", 0.1666, 0.4164, 0.8547], ["Si", 0.3411, 0.4537, 0.0912], ["O", 0.0477, 0.7582, 0.0001], ["O", 0.2974, 0.1596, 0.5775], ["Ti", 0.4264, 0.6137, 0.5504], ["Ti", 0.1547, 0.3185, 0.2488], ["O", 0.5378, 0.2358, 0.1904], ["Si", 0.7376, 0.2254, 0.4458], ["O", 0.4243, 0.7128, 0.6768], ["O", 0.887, 0.6452, 0.7718], ["Ti", 0.877, 0.99, 0.2172], ["Ti", 0.4186, 0.2883, 0.2929], ["O", 0.9579, 0.1696, 0.9884], ["O", 0.238, 0.8043, 0.0659], ["O", 0.3987, 0.8333, 0.2194], ["Ti", 0.5348, 0.8567, 0.1616], ["Si", 0.9217, 0.9085, 0.4959], ["O", 0.039, 0.4445, 0.7077], ["O", 0.3105, 0.3575, 0.185], ["Si", 0.1162, 0.7879, 0.3749], ["O", 0.2647, 0.2649, 0.3672], ["O", 0.1341, 0.0327, 0.9969], ["O", 0.7191, 0.4913, 0.6872], ["Ti", 0.7314, 0.6204, 0.778], ["Si", 0.6207, 0.1415, 0.7403], ["O", 0.3375, 0.6809, 0.9148], ["Si", 0.9777, 0.5084, 0.1913], ["Si", 0.9526, 0.2502, 0.8742], ["Si", 0.0496, 0.377, 0.5759], ["O", 0.285, 0.5862, 0.518], ["O", 0.9081, 0.4714, 0.3054], ["O", 0.1324, 0.5853, 0.8613], ["O", 0.0323, 0.2852, 0.3277], ["Si", 0.1555, 0.5863, 0.5067], ["O", 0.1911, 0.1116, 0.7643], ["O", 0.1079, 0.6522, 0.3915], ["Ti", 0.4716, 0.7337, 0.8357], ["O", 0.7027, 0.6696, 0.4416], ["O", 0.4438, 0.9321, 0.4797], ["O", 0.555, 0.101, 0.8542], ["O", 0.9968, 0.0623, 0.1816], ["Si", 0.8535, 0.1093, 0.6695], ["O", 0.911, 0.9916, 0.6159], ["O", 0.3658, 0.0252, 0.9276], ["O", 0.7509, 0.0618, 0.163], ["O", 0.9648, 0.6431, 0.1767], ["O", 0.6643, 0.127, 0.3811], ["O", 0.7582, 0.5637, 0.9347], ["O", 0.706, 0.7389, 0.6707], ["Ti", 0.3457, 0.9027, 0.3661], ["O", 0.1019, 0.2503, 0.5934], ["O", 0.1031, 0.4594, 0.2059], ["O", 0.135, 0.2189, 0.1257], ["O", 0.9257, 0.4467, 0.0734], ["O", 0.268, 0.4274, 0.9724], ["O", 0.2726, 0.0405, 0.3626]]}, "run_times": ["r²SCAN and HSE06 on the channel's crystal in our DFT code (8 atoms): 26 s on 16 vCPUs (Intel Xeon).", "melt, quench and vibrations of the glass with PET-MAD, 6 runs (108 atoms): 1,523 to 1,794 s each on 4 vCPUs (AMD EPYC).", "r²SCAN relaxation of the glass in our DFT code, 6 runs (108 atoms): 120 to 545 s each on 16 vCPUs (AMD EPYC, Intel Xeon).", "levels of the glass in our DFT code, once with HSE06 and twice with dielectric-dependent PBE0, 6 runs (108 atoms): 301 to 599 s each on 16 vCPUs (AMD EPYC, Intel Xeon).", "melt and quench of the insulator on the channel with PET-MAD, 10 runs (224 atoms): 562 to 3,390 s each on 16 vCPUs (AMD EPYC, Intel Xeon).", "r²SCAN relaxation of the stack in our DFT code, 10 runs (224 atoms): 168 to 427 s each on 16 vCPUs (AMD EPYC, Intel Xeon)."]}